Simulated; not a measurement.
{"formula": "BiIn2Se4", "space_group": "P4/nnc", "property": "point defect", "of": {"defect": "Br on Se's site"}, "method": {"name": "HSE06 supercell at one k-point, with the atoms held where r²SCAN+rVV10 left them after a search in PBEsol, and corrected for its size", "program": "VASP 6.6.1, with our DFT code for the band gap and the permittivities, and pydefect 0.10.1 for the correction"}, "notes": ["Charges from +1 to −1 were calculated, in a supercell of 56 atoms whose images lie 11.1 Å apart. There, at one mean-value k-point, away from Γ, VASP relaxed eleven defect structures with PBEsol, and then, with r²SCAN+rVV10, the best at each charge that the defect held. A relaxation stops, often at its first step in the second functional, once it is predicted to gain under 4 meV more in the first or 8 meV in the second, and that gain is counted. One that runs out of steps may have up to 50 meV left. The size correction (after Kumagai and Oba) uses a static permittivity of 10.6 to 19.8 by axis.", "Only the nearest neighbours are listed, so longer bonds may be left out.", "The remaining notes are on the crystal's structure and ground state.", "Without spin–orbit coupling, the gap in r²SCAN+rVV10 of a compound of Pb, Bi or Po can be far wider than the real one, as it is in PbTe and Bi₂Te₃.", "With spin–orbit coupling a gap in r²SCAN+rVV10 is usually too narrow, so it needn't be nearer the real one than the gap without."], "caution": "Some of these results are doubtful; see the notes after them.", "structure": {"origin_choice": 2, "cell": {"a": 7.837, "c": 13.611}, "sites": [["Bi", "4e", 0.25, 0.25, 0.1322], ["In", "4c", 0.25, 0.75, 0.75], ["In", "4d", 0.25, 0.75, 0], ["Se", "16k", 0.064, 0.5789, 0.1257]], "relaxed_in": "r²SCAN+rVV10", "starting_structure": "a guess, made by putting other elements into another crystal's structure, and relaxing or resizing it with learned potentials"}, "values": {"host_band_gap_eV": 2.29, "stable_charges": null, "transition_levels": [{"charges": "+1/-1", "above_valence_band_eV": null, "below_conduction_band_eV": null}]}, "ground_state": {"method": "r²SCAN+rVV10", "program": "our DFT code", "energy_above_hull_meV_per_atom": 0, "magnetic_order": "none"}, "notes_on_the_results": {"notes": ["VASP then ran HSE06 on four of the defect's structures and on the perfect cell, with the atoms held. Those are the states that were stable in r²SCAN or might become so, and the hybrid hasn't tested any other charge. The valence-band top is the perfect cell's highest level, moved by r²SCAN's step from its k-point to the true top, and the gap of 2.3 eV is HSE06's by our DFT code. These values leave out spin–orbit coupling, which narrows the ground state's gap by 0.46 eV.", "As the Fermi level rises through the gap, the defect's charge seems to go from +1 to −1. (+1/−1) isn't settled: at a charge of 0, the study in r²SCAN, with self-interaction taken out, traps its electron, and the hybrid binds it less than that study does, and by under 0.6 eV if at all, on a structure from that study. Whatever that state's energy, the charges +1 and −1 cross 1.83 eV above the valence-band top and 0.46 eV below the conduction-band bottom, so the donor level is at least that deep. The charge of −1 may not be stable at all, since the state at a charge of 0 may lie lower.", "Counting from the valence-band top, the study from r²SCAN+rVV10's energies, in the same gap, has (+1/−1) at 1.76 eV.", "At a charge of +1, it has 2 In at 2.76 Å and 1 Bi at 3.25 Å, where Se had 2 In at 2.61 Å and 1 Bi at 2.96 Å. At a charge of −1, it has 2 In at 2.66 to 3.11 Å, where Se had 2 In at 2.61 Å and 1 Bi at 2.96 Å (of which 1 Bi is now 3.27 Å away), and lies 0.9 Å off the site, and one In atom has moved 0.8 Å off its site.", "These further numbers aren't settled. A state at a charge of 0 isn't counted, since a carrier is bound less than in r²SCAN with its self-interaction taken out. If it is counted, then by HSE06's own states, at +1, 0 and −1, the metastable (+1/0) lies 0.25 eV below the conduction-band bottom.", "The remaining notes are on the crystal's structure and ground state.", "The ground state's band edges weren't searched for again with spin–orbit coupling, so its gap with that may be too wide."], "on_the_method": {"known_error": "Twenty donors' levels were 0.13 eV from measured ones on average, but the eight deeper than 0.1 eV were 0.3 off and the worst 1.2."}}, "run_times": {"this_property": ["Our DFT code, r²SCAN single point (28 atoms, 18 k-points): 26 s on 4 vCPUs (AMD EPYC).", "Our DFT code, r²SCAN single point (28 atoms, 75 k-points): 13 s on 16 vCPUs (AMD EPYC).", "Our DFT code, r²SCAN single point with band energies, 3 runs (28 atoms, 18 k-points): from 14 s (bands at 16 k-points) to 36 s (bands at 17 k-points) on 16 vCPUs (AMD EPYC), summing to 68 s.", "Our DFT code, HSE06 single point with band energies (28 atoms, 18 k-points, bands at 2 k-points): 4.2 min on 32 vCPUs (AMD EPYC).", "Our DFT code, r²SCAN single point with band energies (28 atoms, 32 k-points, bands at 4 k-points): 14 s on 16 vCPUs (AMD EPYC).", "Our DFT code, r²SCAN DFPT Γ-point phonons, permittivity and Born charges with their ground state (28 atoms, 16 k-points, further k-points of its own for the field's response): 2.0 min on 16 vCPUs (AMD EPYC).", "pydefect, finite-size charge corrections, 26 runs: 2 to 4 s each on 4 vCPUs, summing to 70 s.", "Its runs, timed or not, include those on the perfect crystal, and the semilocal search for the defect's structures."]}}